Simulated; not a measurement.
{"formula": "Ba7BiSb2O2", "space_group": "I4/mmm", "property": "electric field gradients and quadrupole couplings", "method": {"name": "r²SCAN+rVV10", "program": "dft", "known_error": "In our tests on 74 crystals, 83 quadrupole couplings of various elements lay typically 10% from the measured ones, and within 25% four times in five, though small ones can be far off."}, "notes": ["Spin–orbit coupling is left out, which can move the gradients at and beside Bi and Sb. In our tests it moved some heavy elements' by next to nothing, and Bi's in Bi₂Se₃ by over half."], "caution": "Some of these results are doubtful; see the notes after them.", "structure": {"cell": {"a": 5.334, "c": 28.865}, "sites": [["Ba", "2a", 0, 0, 0], ["Ba", "4e", 0, 0, 0.2009], ["Ba", "8g", 0, 0.5, 0.0964], ["Bi", "2b", 0, 0, 0.5], ["Sb", "4e", 0, 0, 0.3212], ["O", "4e", 0, 0, 0.0946]], "relaxed_in": "r²SCAN+rVV10", "starting_structure": "a calculated one from the Alexandria database"}, "values": {"sites": null}, "ground_state": {"method": "r²SCAN+rVV10", "program": "dft", "energy_above_hull_meV_per_atom": 17, "magnetic_order": "none"}, "notes_on_the_results": {"notes": ["The gradients are for atoms at rest. Vzz is the tensor's principal value of largest size, in 10²¹ V/m², and η its asymmetry. C_Q is the size of eQVzz/h, for ²⁰⁹Bi, which has spin 9/2 and Q = −422 mb (arXiv:2503.19488). A site's number counts its element's sites in the structure's order. None is given as a value, since a gradient at Bi didn't settle.", "The gradient at Bi didn't settle, since its Vzz of about −2.52 changes by 0.70 on a coarser mesh of k-points.", "Vzz at other sites: Ba1 −13.1, Ba2 −3.42, Ba3 −17.1, Sb −6.21, O +2.56.", "At another element's site that isn't called unsure, a coarser mesh of k-points may change the gradient by up to a quarter, or by 0.04 × 10²¹ V/m² where it is small.", "The remaining notes are on the crystal's structure and ground state.", "The ground state's Fermi level lies about 0.7 eV above a gap of about 0.8 eV, with 1 electron between them for every 12 atoms."]}, "run_times": {"this_property": ["r²SCAN+rVV10 single point with electric field gradients, 2 runs (12 atoms, 800 eV cutoff): 29 s (243 k-points) and 51 s (576 k-points) on 16 vCPUs (AMD EPYC)."]}}